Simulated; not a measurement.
{"material": "amorphous Zr₀.₈Al₀.₂O₁.₁₆N₀.₅ on GaN", "family": "amorphous insulators on GaN and silicon carbide", "design": {"channel": "GaN", "host": "Zr", "guest": "Al", "share": 0.2, "nitrogen": 0.3}, "what": "one cell of amorphous Zr₀.₈Al₀.₂O₁.₁₆N₀.₅", "formula": "Al8Zr32N20O46", "method": "Quenched from the melt with the learned potential PET-MAD, which also gave the vibrations, and relaxed with its cell in r²SCAN (our DFT code). The gap with vibrations is from one snapshot, so its difference from the gap at rest is noisy. A gap is at Γ. It passes over one filled level for every 20 anions, and up to as many empty ones that are spread over fewer than ten atoms. The optical permittivity is from r²SCAN in VASP.", "check_against_measurements": {"summary": "Barriers for holes were compared with 18 photoemission values from three groups, mostly of simple oxides on GaN. A change of insulator within one group's values was 0.63 eV off, against 1.03 eV for predicting no change, but among the metal oxides alone it was hardly better than predicting no change. Barriers for electrons failed the same check (1.6 eV off, no better than no change), and oxynitrides, the interface's own dipole and the other properties are unchecked.", "properties": {"barrier for holes": {"bar": "missed, with an error in a change of 0.63 eV, where 0.5 was allowed and predicting no change gives 1.03", "least_change_taken_as_resolved": "0.65 eV"}}, "failed": {"barrier for electrons": "an error in a change of 1.63 eV, against a bar of 0.50 and 1.60 for predicting no change"}}, "known_limit": "Against 12 measured cases on GaN and SiC, ten of this method's conduction edges were within about 0.8 eV, as often high as low. MgO's was about 3 eV too low, and that of an oxide of Al and Ti 1.5 eV too high. So a change in the barrier for electrons between insulators was no better than predicting none.", "caveats": ["By our own rule, a cell is partly crystallised if its cations' strongest Bragg peak is over half a perfect crystal's. Glassy ones have 0.15 to 0.4 of it, and some lie between.", "The hybrid's gaps of these glasses can miss those of real films by about 2 eV either way. Silica's is 9.9 eV against a measured 8.9 (Afanas'ev and Stesmans, 2000), and MgO's barriers on GaN are 2.3 eV for holes and 0.1 for electrons, against a measured 1.2 and 2.8 (Supardan and colleagues, 2019)."], "quench_ps": 13.8, "partly_crystallised": false, "density_g_cm3": 5.063, "optical_permittivity_zz": 5.281, "gap_ev": {"r2scan": 3.096, "hse06": 3.904, "dielectric_dependent_pbe0": 4.174, "dielectric_dependent_pbe0_with_vibrations": 3.854}, "cations": {"Al": {"anions_around": 4.75, "median_bond_angstrom": 1.871}, "Zr": {"anions_around": 6.281, "median_bond_angstrom": 2.161}}, "largest_force_left_ev_angstrom": 0.039, "structure_from_learned_potential": {"lattice_angstrom": [[11.096, 0.0, 0.0], [0.0, 11.096, 0.0], [0.0, 0.0, 11.096]], "sites_fractional": [["O", 0.2277, 0.3754, 0.9093], ["O", 0.4542, 0.8193, 0.5269], ["O", 0.9104, 0.7431, 0.0903], ["O", 0.4255, 0.0348, 0.6372], ["O", 0.8382, 0.4537, 0.6781], ["O", 0.7992, 0.5217, 0.8828], ["Zr", 0.3265, 0.2207, 0.6047], ["Zr", 0.3115, 0.516, 0.7836], ["Zr", 0.9295, 0.373, 0.0252], ["Zr", 0.1679, 0.6676, 0.9816], ["Zr", 0.0925, 0.7798, 0.6778], ["Al", 0.5968, 0.3567, 0.4843], ["Zr", 0.7097, 0.0374, 0.2351], ["N", 0.8312, 0.5106, 0.1449], ["O", 0.9572, 0.3887, 0.4733], ["O", 0.9579, 0.1885, 0.6257], ["Zr", 0.4926, 0.6352, 0.5223], ["N", 0.6715, 0.8525, 0.2013], ["O", 0.2056, 0.7668, 0.5258], ["Zr", 0.8806, 0.2143, 0.4506], ["O", 0.7717, 0.8953, 0.9116], ["O", 0.4309, 0.053, 0.1832], ["Zr", 0.6561, 0.5262, 0.7555], ["Al", 0.1368, 0.3064, 0.7982], ["O", 0.5114, 0.2286, 0.5367], ["O", 0.7797, 0.0887, 0.7844], ["N", 0.8319, 0.6399, 0.3668], ["O", 0.5767, 0.6958, 0.3578], ["O", 0.9859, 0.3378, 0.8398], ["Zr", 0.463, 0.4928, 0.0398], ["Zr", 0.9935, 0.6262, 0.2177], ["Zr", 0.9749, 0.5584, 0.7828], ["O", 0.0757, 0.2723, 0.0865], ["Zr", 0.7092, 0.3668, 0.2192], ["O", 0.4948, 0.3616, 0.3557], ["O", 0.4931, 0.9088, 0.8917], ["N", 0.0007, 0.6183, 0.576], ["O", 0.3847, 0.3369, 0.7277], ["Zr", 0.3203, 0.4277, 0.3295], ["O", 0.6492, 0.9335, 0.6692], ["O", 0.9103, 0.848, 0.5712], ["N", 0.0249, 0.9596, 0.7846], ["Zr", 0.9641, 0.8804, 0.9721], ["Zr", 0.9853, 0.1284, 0.1972], ["O", 0.3667, 0.5956, 0.386], ["Zr", 0.1071, 0.4639, 0.5182], ["N", 0.8582, 0.0778, 0.328], ["Al", 0.8378, 0.6171, 0.0061], ["N", 0.1594, 0.8684, 0.9929], ["N", 0.5798, 0.0189, 0.3712], ["Al", 0.5062, 0.3192, 0.8359], ["N", 0.1889, 0.1605, 0.7405], ["O", 0.284, 0.8754, 0.7261], ["Zr", 0.4876, 0.857, 0.7184], ["N", 0.9191, 0.7386, 0.8014], ["O", 0.6543, 0.0446, 0.0384], ["O", 0.5745, 0.6957, 0.707], ["N", 0.1563, 0.6486, 0.7906], ["N", 0.0377, 0.7607, 0.334], ["N", 0.0151, 0.5508, 0.9878], ["Zr", 0.6059, 0.1125, 0.6623], ["N", 0.9114, 0.035, 0.0532], ["N", 0.6248, 0.5035, 0.5594], ["O", 0.318, 0.1002, 0.4341], ["O", 0.6157, 0.2048, 0.2089], ["O", 0.5871, 0.5108, 0.1739], ["Zr", 0.4755, 0.1645, 0.329], ["Zr", 0.8336, 0.8938, 0.7287], ["Zr", 0.8286, 0.2719, 0.7517], ["Zr", 0.2789, 0.9461, 0.1325], ["N", 0.2499, 0.3307, 0.4774], ["O", 0.6485, 0.3293, 0.7547], ["Al", 0.9393, 0.7351, 0.4611], ["Zr", 0.2118, 0.7133, 0.3484], ["O", 0.1471, 0.4295, 0.6966], ["Al", 0.062, 0.079, 0.6662], ["O", 0.683, 0.6809, 0.0259], ["Zr", 0.2599, 0.2812, 0.0622], ["O", 0.3352, 0.606, 0.9548], ["N", 0.7425, 0.3544, 0.3968], ["O", 0.8604, 0.2726, 0.1729], ["Al", 0.7863, 0.0847, 0.9498], ["Zr", 0.2136, 0.9932, 0.8503], ["O", 0.8018, 0.2509, 0.942], ["Zr", 0.4835, 0.1191, 0.0054], ["O", 0.161, 0.0535, 0.2288], ["N", 0.5081, 0.4898, 0.8577], ["O", 0.1329, 0.9942, 0.555], ["O", 0.3124, 0.8726, 0.3279], ["O", 0.1424, 0.5245, 0.3444], ["O", 0.3136, 0.4479, 0.1419], ["O", 0.36, 0.58, 0.629], ["Zr", 0.8146, 0.5051, 0.4965], ["O", 0.4393, 0.8302, 0.1249], ["O", 0.0512, 0.2098, 0.3631], ["O", 0.7411, 0.2035, 0.5813], ["Zr", 0.5075, 0.8596, 0.3059], ["Zr", 0.6166, 0.8481, 0.02], ["Al", 0.2002, 0.1687, 0.3488], ["N", 0.2947, 0.0893, 0.995], ["N", 0.4579, 0.3008, 0.0071], ["O", 0.5256, 0.153, 0.8257], ["Zr", 0.2975, 0.9318, 0.5226], ["O", 0.3004, 0.2481, 0.2497], ["O", 0.1754, 0.6751, 0.1665], ["Zr", 0.7025, 0.6623, 0.2284]]}, "structure_after_r2scan": {"lattice_angstrom": [[11.058, 0.105, -0.083], [0.105, 11.133, 0.034], [-0.083, 0.034, 11.059]], "sites_fractional": [["O", 0.2294, 0.3733, 0.9077], ["O", 0.4557, 0.8171, 0.5247], ["O", 0.9154, 0.746, 0.086], ["O", 0.4248, 0.0296, 0.6362], ["O", 0.8373, 0.4596, 0.682], ["O", 0.7989, 0.4987, 0.8984], ["Zr", 0.3265, 0.2174, 0.6068], ["Zr", 0.3103, 0.5166, 0.7803], ["Zr", 0.9184, 0.3825, 0.0223], ["Zr", 0.1671, 0.6699, 0.9805], ["Zr", 0.0967, 0.7789, 0.6611], ["Al", 0.6122, 0.3441, 0.4969], ["Zr", 0.7124, 0.0368, 0.2403], ["N", 0.8346, 0.5166, 0.1455], ["O", 0.9627, 0.3881, 0.4899], ["O", 0.945, 0.174, 0.6263], ["Zr", 0.4932, 0.6306, 0.5227], ["N", 0.6751, 0.8515, 0.2045], ["O", 0.2135, 0.7636, 0.5213], ["Zr", 0.8836, 0.2191, 0.452], ["O", 0.7753, 0.9097, 0.9161], ["O", 0.4337, 0.0578, 0.181], ["Zr", 0.6591, 0.5273, 0.7616], ["Al", 0.1368, 0.3044, 0.7973], ["O", 0.5065, 0.2237, 0.539], ["O", 0.7677, 0.0928, 0.7777], ["N", 0.8361, 0.6385, 0.3631], ["O", 0.582, 0.6921, 0.3593], ["O", 0.9863, 0.3425, 0.8357], ["Zr", 0.4609, 0.4901, 0.0366], ["Zr", 0.9935, 0.6251, 0.2144], ["Zr", 0.9796, 0.551, 0.7836], ["O", 0.0739, 0.2774, 0.0848], ["Zr", 0.7081, 0.3683, 0.2213], ["O", 0.502, 0.3598, 0.3631], ["O", 0.4911, 0.9172, 0.891], ["N", 0.0031, 0.6204, 0.5754], ["O", 0.3791, 0.3373, 0.7271], ["Zr", 0.3283, 0.428, 0.328], ["O", 0.6486, 0.9256, 0.6708], ["O", 0.9103, 0.8408, 0.5752], ["N", 0.0206, 0.9455, 0.7857], ["Zr", 0.9674, 0.8886, 0.9792], ["Zr", 0.9871, 0.1371, 0.1957], ["O", 0.3709, 0.5955, 0.381], ["Zr", 0.1132, 0.4677, 0.5174], ["N", 0.8608, 0.0847, 0.3291], ["Al", 0.8412, 0.6324, 0.9845], ["N", 0.1636, 0.8742, 0.9964], ["N", 0.5821, 0.0162, 0.3763], ["Al", 0.5051, 0.3209, 0.8336], ["N", 0.1823, 0.1551, 0.739], ["O", 0.289, 0.8682, 0.726], ["Zr", 0.485, 0.854, 0.7195], ["N", 0.8779, 0.7148, 0.8172], ["O", 0.653, 0.0488, 0.0426], ["O", 0.5668, 0.691, 0.7082], ["N", 0.1487, 0.6543, 0.7891], ["N", 0.0382, 0.7608, 0.3326], ["N", 0.0193, 0.5527, 0.9848], ["Zr", 0.608, 0.1064, 0.6611], ["N", 0.9122, 0.0381, 0.0575], ["N", 0.6283, 0.5004, 0.5637], ["O", 0.3126, 0.0991, 0.4367], ["O", 0.6205, 0.2046, 0.2223], ["O", 0.5877, 0.5119, 0.1699], ["Zr", 0.477, 0.165, 0.3316], ["Zr", 0.8279, 0.8768, 0.7347], ["Zr", 0.8262, 0.274, 0.7534], ["Zr", 0.2808, 0.9536, 0.1369], ["N", 0.2509, 0.3275, 0.4731], ["O", 0.6493, 0.3354, 0.7623], ["Al", 0.9372, 0.7357, 0.4565], ["Zr", 0.2149, 0.7132, 0.3423], ["O", 0.1463, 0.4306, 0.6973], ["Al", 0.0552, 0.0684, 0.6689], ["O", 0.6848, 0.6876, 0.0178], ["Zr", 0.2561, 0.2818, 0.0627], ["O", 0.3325, 0.6059, 0.9525], ["N", 0.7516, 0.3638, 0.3953], ["O", 0.8567, 0.2773, 0.1658], ["Al", 0.783, 0.0807, 0.9469], ["Zr", 0.2177, 0.9871, 0.851], ["O", 0.8082, 0.2431, 0.9373], ["Zr", 0.4804, 0.1185, 0.9968], ["O", 0.1644, 0.0648, 0.2289], ["N", 0.5036, 0.4907, 0.8548], ["O", 0.1293, 0.978, 0.5634], ["O", 0.3139, 0.874, 0.3257], ["O", 0.1457, 0.5258, 0.3423], ["O", 0.3138, 0.447, 0.1405], ["O", 0.3538, 0.5728, 0.6209], ["Zr", 0.8171, 0.5084, 0.4989], ["O", 0.4446, 0.8336, 0.1262], ["O", 0.0497, 0.2181, 0.3609], ["O", 0.7262, 0.2256, 0.575], ["Zr", 0.5124, 0.8571, 0.3106], ["Zr", 0.6137, 0.8529, 0.0246], ["Al", 0.2019, 0.1829, 0.352], ["N", 0.292, 0.0918, 0.992], ["N", 0.4602, 0.2991, 0.0051], ["O", 0.5215, 0.1561, 0.8165], ["Zr", 0.2988, 0.9314, 0.5194], ["O", 0.3057, 0.2505, 0.2506], ["O", 0.1763, 0.6787, 0.1642], ["Zr", 0.7051, 0.659, 0.2239]]}, "run_times": ["r²SCAN and HSE06 on the channel's crystal in our DFT code (4 atoms): 11 s on 16 vCPUs (Intel Xeon).", "melt, quench and vibrations of the glass with PET-MAD, 6 runs (106 atoms): 1,608 to 2,401 s each on 4 vCPUs (AMD EPYC).", "r²SCAN relaxation of the glass in our DFT code, 6 runs (106 atoms): 167 to 1,464 s each on 16 vCPUs (Intel Xeon).", "levels of the glass in our DFT code, once with HSE06 and twice with dielectric-dependent PBE0, 6 runs (106 atoms): 333 to 1,215 s each on 16 vCPUs (Intel Xeon).", "melt and quench of the insulator on the channel with PET-MAD, 10 runs (282 atoms): 1,155 to 1,513 s each on 16 vCPUs (AMD EPYC).", "r²SCAN relaxation of the stack in our DFT code, 10 runs (372 atoms): 300 to 682 s each on 16 vCPUs (Intel Xeon)."]}